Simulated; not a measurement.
{"formula": "YMoO4", "space_group": "C2/c", "property": "Bader charges", "method": {"name": "r²SCAN+U (U = 2.7 eV on Mo), with Bader's analysis of the density", "program": "our DFT code", "known_error": "In our tests on over 100 crystals, our DFT code's and VASP's mean charges of an element differed by 0.01 e in the median, and by about 0.3 e at most, in perchlorates, where our DFT code's match a calculation with all the electrons."}, "notes": ["Sites are numbered by element in the order of the structure's list, and are given only where an element's atoms differ by 0.05 e or more.", "A Bader charge is not an oxidation state: in a salt it's usually smaller, and in an alloy it also counts how the atoms share the space.", "Our own script averages the atoms' charges, and gives any maximum of the density on a bond between two like atoms of a non-metal or metalloid to those atoms.", "The remaining notes are on the crystal's structure and ground state.", "The gap in r²SCAN+U may be too narrow, but a U on Mo or W can also open a gap in a crystal that is really a metal.", "r²SCAN+U can choose the wrong magnetic order, or give one to a crystal that really has none.", "A U can give moments to a compound with one d electron that really has none, as it does the metal SrVO₃, and VO₂, whose ions really pair."], "caution": "The crystal's structure or ground state is in some doubt; see the notes after the results.", "values": {"mean_charges_e": {"Y": 2.3, "Mo": 2.6, "O": -1.23}, "charges_of_unlike_sites_e": {"O1": -1.2, "O2": -1.25}, "mean_basin_volumes_Å3": {"Y": 11.9, "Mo": 10.1, "O": 12.8}}, "structure": {"cell": {"a": 6.959, "b": 10.999, "c": 5.062, "beta": 131}, "sites": [["Y", "4e", 0, 0.1317, 0.25], ["Mo", "4e", 0, 0.6005, 0.25], ["O", "8f", 0.1472, 0.2936, 0.6431], ["O", "8f", 0.2421, 0.4663, 0.2065]], "relaxed_in": "r²SCAN+U (U = 2.7 eV on Mo)", "starting_structure": "a calculated one from the Alexandria database"}, "ground_state": {"method": "r²SCAN+U", "program": "our DFT code", "energy_above_hull_meV_per_atom": 0, "magnetic_order": "antiferromagnetic"}, "notes_on_the_results": {"notes": ["The remaining notes are on the crystal's structure and ground state.", "A U works against bonds between atoms of Mo or W, and favours moments in their place: in our tests with r²SCAN, it removed the pairs of MoO₂'s measured structure, and took the real La₂Mo₂O₇ from 9 to 67 meV per atom above the hull. Here such atoms have moments and lie near enough to bond, so those moments, the structure and any gap may be false, and the crystal may seem more stable than it is."]}, "run_times": {"this_property": ["Our DFT code, r²SCAN+U single point with Bader charges (24 atoms, 144 k-points, spin-polarised): 46 s on 16 vCPUs (Intel Xeon)."]}}